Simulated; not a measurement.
{"formula": "NbNi2B4", "space_group": "Immm", "property": "optical response and colour of a metal", "method": {"name": "r²SCAN", "program": "dft", "known_error": "In our tests on 21 metals, its reflectance near 633 nm missed the measured one by 4 percentage points in the median, but by 19 to 28 in copper, TiN and AuAl₂, and in an earlier test by 38 in VN."}, "notes": ["The spectrum is that of independent particles, without local fields or spin–orbit coupling. The free electrons' damping isn't calculated, but taken as 0.1 eV. The transitions between bands are smeared by 0.1 eV, and their lifetimes, which would smooth peaks and dips, are left out.", "A reflectance is a flat surface's at normal incidence, and the colour is that of its mirror reflection in daylight. They and ε are means over polarisations. The film is free-standing and has that mean ε, and the sunlight is AM1.5G. The sphere is far smaller than the wavelength, and a value for a range is a mean over photon energy.", "The lowest plasmon is taken as the first energy at which ε₁ rises through zero with an ε₂ under 2, or under 5 if that zero is sharp. The strongest peak of energy loss can lie far higher. Over 8 eV ε₁ often grazes zero, so the plasmon can be many eV wide, and another zero could have counted. Its energy hasn't been tested against measurement."], "values": {"unscreened_plasma_energy_of_free_electrons_eV": 4.16, "least_unscreened_plasma_energy_over_polarisations_eV": 2.77, "polarisation_of_plasmon_and_onset": "along b", "lowest_plasmon_eV": 23.22, "interband_onset_eV": null, "reflectance_percent": {"450 nm": 45, "550 nm": 51, "633 nm": 53, "650 nm": 54}, "permittivity_at_633_nm": {"ε1": 2.4, "ε2": 21}, "interband_ε2": {"0.5 eV": 28, "0.75 eV": 23, "1 eV": 22, "1.25 eV": 25, "1.5 eV": 26, "2 eV": 20, "3 eV": 14, "5 eV": 11}, "colour_CIELAB": {"L*": 76, "a*": 0, "b*": 6, "C*": 6}, "sunlight_absorbed_by_an_opaque_piece_percent": 47, "daylight_through_a_10_nm_film_percent": 24, "width_of_hyperbolic_range_eV": 0.0, "absorption_of_a_small_sphere_in_water_um2_per_um3": {"400 to 700 nm": 14, "700 to 1350 nm": 4.5}, "mean_interband_ε2_from_800_to_2500_nm": 24}, "structure": {"cell": {"a": 3.035, "b": 3.183, "c": 12.468}, "sites": [["Nb", "2a", 0, 0, 0], ["Ni", "4j", 0.5, 0, 0.1884], ["B", "4i", 0, 0, 0.4256], ["B", "4j", 0.5, 0, 0.3535]], "relaxed_in": "r²SCAN", "starting_structure": "a calculated one from the Alexandria database"}, "ground_state": {"method": "r²SCAN", "program": "dft", "energy_above_hull_meV_per_atom": 34, "magnetic_order": "none"}, "notes_on_the_results": {"notes": ["The free electrons' plasma energy is 4.16 eV (2.8 along a, 5.1 along b and 4.2 along c). The plasmon is given for light polarised along b, where the crystal conducts best. That polarisation's ε₁ first rises through zero at 1.09 eV, but with an ε₂ of 24 that is too damped to count as a plasmon. The lowest zero that is sharp, or has little loss, is the plasmon at 23.22 eV.", "Up to 8 eV, the mean ε₂ of the transitions between bands has local peaks of 26 at 1.6 eV and 15 at 5.5 eV. For light polarised along b, the ε₂ of the transitions between bands is already over 1 at 0.3 eV, the lowest energy that is looked at, so no onset is given. A clear window, in which it stays under 1 just above the plasmon, is looked for only where the plasmon lies under 5 eV.", "At 633 nm, depending on the polarisation, it reflects 54% along a, 51% along b and 53% along c, a contrast of 2 points by the unrounded values.", "The absorption of a small sphere of it in water has no strong, clear peak between 0.5 and 5 eV, but rises to 36 μm² per μm³ by 5 eV. The sphere's plasmon needs ε₁ near −3.5 and a small ε₂.", "From 6.15 eV to 8 eV, the highest that is looked at, ε₁ is negative for one polarisation and positive for another, and that is the widest of several such stretches. But to count as hyperbolic it has to be larger in size than ε₂ in both, and no such range is 0.05 eV wide. Within that stretch it comes nearest at 6.92 eV, where ε is −1.4 + 7.3i along a, −1.9 + 7.4i along b and 2.4 + 6.4i along c."]}, "run_times": {"this_property": ["r²SCAN single point with independent-particle optics (7 atoms, 1,125 k-points, 38 empty bands, k·p interpolation between the k-points): 5.3 min on 4 vCPUs (AMD EPYC)."]}}